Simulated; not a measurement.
{"formula": "K3Mo2Br9", "space_group": "P6_3/m", "property": "phonon spectrum", "method": {"name": "harmonic phonons by finite displacements in r²SCAN+U+rVV10", "program": "Our DFT code for the forces and phonopy 4.13 for the interpolation, with our own scripts for the force constants and sums", "known_error": "In our tests of r²SCAN, 11 of 136 crystals with a measured structure had an imaginary mode, and in 7 crystals whose lowest mode was at 20i to 73i cm⁻¹, VASP's lay within 9 cm⁻¹ of it."}, "notes": ["Its magnetic state has less symmetry than its space group, as has any distortion that comes with it, which can split modes, and where it makes two kinds of one named point, the softer is listed.", "The LO–TO splitting is from Born charges and ε∞ found by perturbation theory in our DFT code with PBEsol+U, on the crystal as relaxed in PBEsol+U, with a U of 4.38 eV on Mo, so the longitudinal modes and the highest frequency are less sure than the rest.", "The optical frequencies at Γ are without the shift of the longitudinal modes.", "The zone's boundary is listed only where a wave doubles the cell.", "A negative frequency is an imaginary one.", "Wavevectors q are in the reciprocal axes of the conventional cell.", "The remaining notes are on the crystal's structure and ground state.", "r²SCAN+U+rVV10 can choose the wrong magnetic order, or give one to a crystal that really has none."], "caution": "Some of these results are doubtful; see the notes after them.", "values": {"has_imaginary_modes": null, "highest_frequency_cm-1": 258, "optical_frequencies_at_gamma_cm-1": [5, 6, 21, 24, 24, 27, 27, 29, 41, 42, 44, 44, 44, 45, 48, 53, 59, 64, 69, 71, 71, 75, 75, 78, 78, 79, 79, 82, 83, 84, 84, 84, 85, 86, 86, 86, 86, 91, 94, 94, 104, 104, 105, 105, 107, 108, 108, 111, 111, 112, 112, 112, 115, 115, 116, 116, 116, 133, 133, 133, 133, 162, 162, 164, 164, 166, 169, 183, 183, 227, 227, 230, 231, 231, 242, 242, 245, 245, 249, 250, 251], "highest_longitudinal_frequency_at_gamma_cm-1": 256, "frequencies_at_zone_boundary_cm-1": {"A": [-4, -4, -4, -4, 21, 21, 26, 26, 26, 26, 33, 33, 44, 44, 44, 44, 45, 45, 61, 61, 66, 66, 72, 72, 72, 72, 79, 79, 79, 79, 81, 81, 84, 84, 84, 84, 88, 88, 90, 90, 90, 90, 99, 99, 107, 107, 107, 107, 110, 110, 111, 111, 111, 111, 116, 116, 116, 116, 116, 116, 133, 133, 133, 133, 163, 163, 163, 163, 168, 168, 183, 183, 228, 228, 229, 229, 244, 244, 244, 244, 248, 248, 251, 251], "M": [5, 15, 16, 17, 20, 22, 23, 26, 29, 34, 43, 45, 45, 47, 47, 52, 53, 56, 56, 57, 59, 62, 67, 67, 69, 72, 72, 75, 76, 79, 82, 82, 83, 86, 87, 88, 89, 90, 94, 96, 97, 100, 101, 102, 102, 103, 104, 107, 108, 109, 110, 111, 111, 112, 112, 114, 114, 116, 118, 120, 133, 133, 135, 135, 163, 164, 164, 165, 169, 171, 179, 179, 224, 227, 228, 230, 231, 240, 240, 242, 243, 246, 251, 258], "L": [12, 12, 18, 18, 20, 20, 22, 22, 32, 32, 42, 42, 48, 48, 50, 50, 53, 53, 58, 58, 60, 60, 65, 65, 70, 70, 74, 74, 78, 78, 83, 83, 85, 85, 88, 88, 91, 91, 94, 94, 99, 99, 100, 100, 102, 102, 106, 106, 108, 108, 111, 111, 111, 111, 113, 113, 115, 115, 119, 119, 133, 133, 135, 135, 163, 163, 165, 165, 170, 170, 179, 179, 226, 226, 228, 228, 234, 234, 241, 241, 244, 244, 255, 255]}, "dispersion_cm-1": {"(ζ, 0, 0)": {"ζ = 0": [0, 0, 0, 5, 6, 21, 24, 24, 27, 27, 29, 41, 42, 44, 44, 44, 45, 48, 53, 59, 64, 69, 71, 71, 75, 75, 77, 77, 79, 81, 82, 83, 84, 84, 85, 86, 86, 86, 86, 91, 93, 94, 94, 104, 105, 105, 107, 107, 108, 108, 111, 111, 112, 112, 112, 115, 115, 116, 116, 122, 133, 133, 133, 133, 162, 163, 164, 164, 166, 169, 183, 183, 227, 227, 230, 231, 231, 242, 242, 245, 249, 250, 251, 256], "ζ = 1/8*": [-4, 8, 8, 15, 17, 21, 25, 28, 28, 29, 31, 38, 40, 41, 44, 45, 47, 49, 54, 56, 60, 68, 70, 73, 73, 74, 76, 77, 79, 79, 83, 83, 84, 85, 86, 86, 87, 89, 90, 91, 94, 95, 95, 103, 104, 104, 105, 108, 108, 109, 111, 111, 112, 112, 113, 113, 115, 115, 118, 122, 133, 133, 134, 134, 162, 163, 164, 165, 166, 168, 182, 183, 227, 227, 230, 231, 231, 242, 243, 245, 247, 249, 250, 256], "ζ = 1/4*": [3, 12, 14, 18, 21, 26, 27, 31, 33, 34, 35, 38, 39, 39, 44, 48, 50, 53, 54, 54, 56, 66, 68, 69, 72, 73, 74, 76, 78, 79, 82, 83, 83, 86, 86, 87, 89, 90, 93, 95, 96, 98, 98, 100, 103, 103, 105, 108, 109, 110, 110, 110, 111, 112, 112, 113, 115, 115, 118, 121, 133, 133, 134, 135, 162, 164, 165, 166, 167, 167, 181, 181, 226, 227, 230, 230, 231, 242, 243, 244, 245, 246, 248, 257], "ζ = 1/2": [5, 15, 16, 17, 20, 22, 23, 26, 29, 34, 43, 45, 45, 47, 47, 52, 53, 56, 56, 57, 59, 62, 67, 67, 69, 72, 72, 75, 76, 79, 82, 82, 83, 86, 87, 88, 89, 90, 94, 96, 97, 100, 101, 102, 102, 103, 104, 107, 108, 109, 110, 111, 111, 112, 112, 114, 114, 116, 118, 120, 133, 133, 135, 135, 163, 164, 164, 165, 169, 171, 179, 179, 224, 227, 228, 230, 231, 240, 240, 242, 243, 246, 251, 258]}, "(ζ, ζ, 0)": {"ζ = 0": [0, 0, 0, 5, 6, 21, 24, 24, 27, 27, 29, 41, 42, 44, 44, 44, 45, 48, 53, 59, 64, 69, 71, 71, 75, 75, 77, 77, 79, 81, 82, 83, 84, 84, 85, 86, 86, 86, 86, 91, 93, 94, 94, 104, 105, 105, 107, 107, 108, 108, 111, 111, 112, 112, 112, 115, 115, 116, 116, 122, 133, 133, 133, 133, 162, 163, 164, 164, 166, 169, 183, 183, 227, 227, 230, 231, 231, 242, 242, 245, 249, 250, 251, 256], "ζ = 1/12*": [-3, 9, 9, 17, 19, 20, 26, 27, 29, 29, 33, 37, 39, 42, 43, 46, 47, 50, 54, 56, 59, 68, 70, 72, 74, 74, 76, 77, 79, 79, 83, 83, 84, 85, 86, 86, 87, 89, 90, 92, 94, 95, 96, 103, 104, 104, 104, 108, 109, 109, 111, 111, 111, 112, 112, 113, 115, 115, 118, 122, 133, 133, 134, 134, 163, 163, 164, 165, 166, 168, 182, 183, 227, 227, 230, 231, 231, 242, 243, 245, 246, 249, 249, 256], "ζ = 1/3*": [10, 17, 20, 22, 24, 26, 26, 31, 36, 36, 39, 39, 41, 42, 51, 51, 51, 51, 54, 58, 59, 63, 63, 64, 70, 75, 76, 76, 76, 81, 82, 83, 83, 83, 89, 89, 90, 95, 95, 97, 100, 101, 102, 102, 102, 103, 104, 105, 107, 107, 108, 110, 110, 112, 113, 114, 115, 116, 117, 117, 134, 134, 134, 134, 164, 164, 164, 166, 169, 169, 178, 178, 224, 225, 229, 230, 230, 239, 241, 241, 246, 249, 249, 254], "ζ = 1/2": [5, 15, 16, 17, 20, 22, 23, 26, 29, 34, 43, 45, 45, 47, 47, 52, 53, 56, 56, 57, 59, 62, 67, 67, 69, 72, 72, 75, 76, 79, 82, 82, 83, 86, 87, 88, 89, 90, 94, 96, 97, 100, 101, 102, 102, 103, 104, 107, 108, 109, 110, 111, 111, 112, 112, 114, 114, 116, 118, 120, 133, 133, 135, 135, 163, 164, 164, 165, 169, 171, 179, 179, 224, 227, 228, 230, 231, 240, 240, 242, 243, 246, 251, 258]}, "(0, 0, ζ)": {"ζ = 0": [0, 0, 0, 5, 6, 24, 24, 27, 27, 29, 33, 41, 42, 44, 44, 44, 45, 48, 53, 59, 65, 69, 71, 71, 75, 75, 77, 77, 79, 79, 82, 84, 84, 84, 85, 86, 86, 86, 86, 91, 92, 94, 94, 104, 104, 105, 107, 108, 108, 111, 111, 112, 112, 112, 115, 115, 116, 116, 116, 118, 133, 133, 133, 133, 162, 163, 164, 164, 167, 169, 183, 183, 227, 227, 230, 231, 242, 242, 245, 245, 246, 249, 250, 251], "ζ = 1/4*": [-3, -3, 3, 3, 11, 25, 25, 27, 27, 28, 33, 37, 43, 44, 44, 44, 44, 47, 57, 61, 64, 69, 71, 71, 74, 74, 78, 78, 79, 79, 81, 82, 84, 84, 84, 84, 86, 88, 88, 89, 93, 93, 95, 102, 105, 105, 108, 108, 108, 111, 111, 112, 112, 112, 115, 115, 116, 116, 116, 117, 133, 133, 133, 133, 163, 163, 164, 164, 167, 169, 183, 183, 227, 227, 230, 230, 242, 243, 245, 245, 247, 249, 250, 251], "ζ = 5/12*": [-4, -4, -3, -3, 18, 24, 26, 26, 27, 27, 33, 34, 44, 44, 44, 44, 44, 46, 60, 62, 64, 67, 72, 72, 73, 73, 79, 79, 79, 79, 81, 81, 84, 84, 84, 84, 87, 88, 89, 90, 91, 91, 98, 100, 106, 106, 107, 107, 110, 111, 111, 111, 111, 112, 115, 115, 116, 116, 116, 117, 133, 133, 133, 133, 163, 163, 163, 163, 168, 168, 183, 183, 228, 228, 229, 229, 243, 243, 244, 244, 248, 248, 250, 251], "ζ = 1/2": [-4, -4, -4, -4, 21, 21, 26, 26, 26, 26, 33, 33, 44, 44, 44, 44, 45, 45, 61, 61, 66, 66, 72, 72, 72, 72, 79, 79, 79, 79, 81, 81, 84, 84, 84, 84, 88, 88, 90, 90, 90, 90, 99, 99, 107, 107, 107, 107, 110, 110, 111, 111, 111, 111, 116, 116, 116, 116, 116, 116, 133, 133, 133, 133, 163, 163, 163, 163, 168, 168, 183, 183, 228, 228, 229, 229, 244, 244, 244, 244, 248, 248, 251, 251]}}, "density_of_states": {"bin_width_cm-1": 20, "percent_of_modes": [5, 9, 11, 11, 15, 21, 5, 0, 9, 1, 0, 7, 7], "percent_imaginary": "<0.1"}, "mean_frequency_cm-1": null, "zero_point_energy_meV_per_atom": null, "vibrational_entropy_J_per_K_mol_atoms": null, "isochoric_heat_capacity_J_per_K_mol_atoms": null}, "structure": {"cell": {"a": 7.373, "c": 18.609}, "sites": [["K", "2a", 0, 0, 0.25], ["K", "4f", "1/3", "2/3", 0.0567], ["Mo", "4f", "1/3", "2/3", 0.6623], ["Br", "6h", -0.0044, 0.4497, 0.25], ["Br", "12i", 0.1146, 0.3366, 0.5868]], "relaxed_in": "r²SCAN+U+rVV10 (U = 2.7 eV on Mo)", "starting_structure": "a measured one from the Crystallography Open Database"}, "ground_state": {"method": "r²SCAN+U+rVV10", "program": "our DFT code", "energy_above_hull_meV_per_atom": 0, "magnetic_order": "antiferromagnetic"}, "notes_on_the_results": {"notes": ["The force constants are from frozen waves at 8 distinct wavevectors, on a superlattice that is at least 14 Å across. One more wave was calculated, where the interpolation was imaginary.", "It isn't settled whether any mode is imaginary. The lowest calculated mode is 4i cm⁻¹ at q = (1/5, 0, 0). That mode's stiffness is within the calculation's noise of zero. It has 71% of its kinetic energy on Br, 16% on Mo and 12% on K, and moves the atoms mostly along c. Br moves furthest.", "The sums over the modes don't count as values, since they need every mode to be real, which is in doubt. With every imaginary mode taken as a real one of the same size, the sums over the zone give a mean frequency of 110 cm⁻¹, a zero-point energy of 20.4 meV per atom, and at 298 K an entropy of 46.8 and a heat capacity of 24.2 J/(K·mol of atoms). The lowest gap in the spectrum runs from 122 to 133 cm⁻¹.", "The forces are those of its calculated antiferromagnetic order at 0 K.", "The dispersion's lines are in the reciprocal axes of the conventional cell, and run from Γ up to the wave that doubles the primitive cell. A point with * is interpolated, which is least sure for the lowest branches, and can make a real mode imaginary. At ζ = 0 the longitudinal modes have their shift for that direction. The moments make some equivalent directions unlike. Each line is only one of those, and its indices don't say which. Here the interpolation may well make the lowest modes too soft.", "The remaining notes are on the crystal's structure and ground state.", "A U works against bonds between atoms of Mo or W, and favours moments in their place. In this crystal, atoms of Mo or W have moments, and their polyhedra share edges or faces. Not all such neighbours really bond. But if these do, their moments, their couplings and the gap may be false, and a form with shorter bonds may be more stable.", "The gap in r²SCAN+U+rVV10 may be too narrow, but a U on Mo or W can also open a gap in a crystal that is really a metal."]}, "run_times": {"this_property": ["Our DFT code, r²SCAN+U+rVV10 single point, 201 runs (spin-polarised): from 50 s (56 atoms, 16 k-points) to 5.0 min (112 atoms, 2×2×2 k-mesh) on 16 vCPUs, summing to 6.2 h.", "Our DFT code, r²SCAN+U+rVV10 single point, 24 runs (280 atoms, 4 k-points, spin-polarised): 3.1 to 7.3 min each on 32 vCPUs, summing to 1.8 h.", "Our DFT code, PBEsol+U single point, 2 runs (56 atoms, spin-polarised): 14 s (6 k-points) and 52 s (24 k-points) on 16 vCPUs (AMD EPYC).", "Our DFT code, PBEsol+U relaxation (56 atoms, 6 k-points, spin-polarised, 6 steps): 30 s on 16 vCPUs (Intel Xeon).", "Our DFT code, PBEsol+U single point with band energies, 2 runs (56 atoms, 24 k-points, spin-polarised): 85 s (bands at 34 k-points) and 91 s (bands at 38 k-points) on 16 vCPUs (Intel Xeon).", "Our DFT code, PBEsol+U DFPT permittivity and Born charges with their ground state (56 atoms, 12 k-points, further k-points of its own for the field's response, spin-polarised): 3.8 min on 16 vCPUs (AMD EPYC).", "phonopy, phonon spectrum and thermal properties from given force constants (28 atoms): 7 s on 4 vCPUs (AMD EPYC).", "phonopy, phonon density of states from given force constants (28 atoms): 3 s on 4 vCPUs (AMD EPYC).", "phonopy, phonon dispersion from given force constants (28 atoms): 1 s on 4 vCPUs (AMD EPYC).", "Together these used 158 vCPU-hours."]}}